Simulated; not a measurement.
{"formula": "K3LaPr2Te6", "space_group": "C2/m", "property": "refractive index and optical absorption", "method": {"name": "r²SCAN+rVV10 by independent particles, moved to HSE06's gap, without excitons, local fields, phonons or spin–orbit coupling", "program": "our DFT code", "known_error": "We have no test with 4f electrons held in the core, and in our tests on 54 other crystals with direct gaps over 1.2 eV, it missed the refractive index measured below the gap by 3% on average."}, "notes": ["If p, d or f levels of Te form a band edge, spin–orbit coupling mixes them, which can brighten a weak or forbidden transition, though not one that parity forbids, and can shrink the spread between polarisations. The 4f electrons of Pr are held in the core, so every transition from or to them is missing, and the real crystal can absorb light below these onsets. r²SCAN+rVV10 misplaces the f levels of La, so the transitions from or to them are unreliable.", "The onsets share the error of HSE06's gap. In our tests on six semiconductors with 4f electrons in the core, HSE06's gap was narrower than the measured one, mostly an edge of absorption, by 0.35 eV on average and by up to 0.6.", "Coordinates of k are in the reciprocal axes of the conventional cell.", "The remaining notes are on the crystal's structure and ground state.", "Pr is calculated as trivalent, with its 4f electrons held in the core, so their moment and levels are left out. Its PAW file is pslibrary's, regenerated with an added f projector that was set by agreement with VASP.", "The gap in r²SCAN+rVV10 is typically 20 to 30% too narrow, by our tests.", "With spin–orbit coupling a gap in r²SCAN+rVV10 is usually too narrow, so it needn't be nearer the real one than the gap without.", "The ground state's values with spin–orbit coupling are our DFT code's without it, plus the changes that VASP finds in r²SCAN, since our DFT code can't add it with our PAW files that hold 4f electrons in the core."], "caution": "Some of these results are doubtful; see the notes after them.", "structure": {"cell": {"a": 8.033, "b": 13.915, "c": 8.533, "beta": 108.29}, "sites": [["K", "2a", 0, 0, 0], ["K", "4g", 0, 0.3338, 0], ["La", "2d", 0, 0.5, 0.5], ["Pr", "4h", 0, 0.1668, 0.5], ["Te", "4i", 0.2378, 0, 0.7202], ["Te", "8j", 0.2412, 0.3322, 0.7204]], "relaxed_in": "r²SCAN+rVV10", "starting_structure": "a calculated one from the Alexandria database"}, "values": {"refractive_index_at_long_wavelengths": 2.49, "electronic_permittivity": 6.18, "refractive_index_at_589_nm": 2.81, "refractive_index_at_589_nm_by_polarisation": {"perpendicular to the ab plane": 2.6, "along b": 2.91, "along a": 2.91}, "birefringence_at_long_wavelengths": 0.173, "birefringence_at_589_nm": 0.312, "abbe_number": null, "onset_of_direct_absorption_at_1_per_μm_eV": 2.65, "onset_above_band_gap_eV": 0.67, "onset_of_direct_absorption_at_10_per_μm_eV": 2.79, "direct_absorption_at_589_nm_per_μm": 0, "efficiency_of_an_ideal_solar_cell_0.5_μm_thick_by_direct_absorption_percent": 6.9}, "ground_state": {"method": "r²SCAN+rVV10", "program": "our DFT code", "energy_above_hull_meV_per_atom": 0, "magnetic_order_without_4f_moments": "none"}, "notes_on_the_results": {"notes": ["Every transition is moved up by 0.38 eV, which makes the least direct gap 2.46 eV, as in HSE06. The band gap in HSE06 is 1.99 eV, and without phonons nothing is absorbed between the two.", "The transition across r²SCAN+rVV10's least direct gap, at a point near k = (0, 0.87, 0), is forbidden or nearly so: its Kane energy 2|p|²/m is under 0.01 eV. The first transition at that point whose mean Kane energy is 1 eV or more lies 0.31 eV higher.", "Some polarisation reaches 1 per μm at 2.65 eV, and at 2.76 eV all of them do, a spread of 0.12 eV. The first polarisation lies along a and the last perpendicular to the ab plane, 89° apart.", "Up to 9 eV, the mean ε₂, smoothed by 0.1 eV, has peaks of 11 at 3.1 eV and 9.1 at 5.3 eV.", "The mean index rises by 0.4687 from 656 to 486 nm, for an Abbe number of 3.9, which doesn't count, since the crystal absorbs at or near those wavelengths.", "Sunlight (AM1.5G) offers 14.9 mA/cm² above the band gap of 1.99 eV, of which a film 500 nm thick on a mirror, with no reflection at its front, absorbs 4.5 by direct transitions. With only the radiative loss of a perfect absorber with that gap, a film's efficiency would be 6.9%. With so indirect a gap a real film also absorbs with a phonon's help, as silicon does, and could be far more efficient.", "Spin–orbit coupling, which is left out, narrows the least direct gap by an estimated 0.12 eV, and may move the onsets by as much.", "The remaining notes are on the crystal's structure and ground state.", "The ground state's band edges weren't searched for again with spin–orbit coupling, so its gap with that may be too wide."]}, "run_times": {"this_property": ["Our DFT code, HSE06 single point with band energies (12 atoms, 3×3×3 k-mesh, bands at 7 k-points): 6.2 min on 16 vCPUs (Intel Xeon).", "Our DFT code, r²SCAN+rVV10 single point with independent-particle optics (12 atoms, 36 k-points, 177 bands, k·p interpolation between the k-points): 3.9 min on 4 vCPUs (Intel Xeon).", "Our DFT code, r²SCAN+rVV10 single point with independent-particle optics (12 atoms, 36 k-points, 1 k-point for the optics, 48 empty bands): 71 s on 4 vCPUs (Intel Xeon).", "Together these used 2.0 vCPU-hours."]}}